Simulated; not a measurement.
{"formula": "La4In2C", "space_group": "I4_1/amd", "property": "relaxed structure and formation energy", "method": {"name": "r²SCAN", "program": "dft", "known_error": "On alloys and other crystals with few anions or none in our tests, it missed measured formation enthalpies by 0.05 eV per atom and volumes by 1.5% on average. Its competing phases and elements may have used any of our builds. Put on one zero, their energies agreed within 0.13 meV per atom in nine of ten, but about one magnetic run in fifty ended in another state."}, "notes": ["A learned potential took the relaxation's first steps, and DFT finished it. No distortion of lower symmetry was looked for, except any that an order of spins or orbitals brings, so the crystal may be unstable against one.", "The hull is built from a list of measured and predicted phases of these elements, in the same method. Most of those were relaxed by a learned potential and then loosely by DFT, which in a few left the potential's cell as it was.", "The states at the Fermi level are averaged over about 0.1 eV.", "A label such as La1 counts that element's sites, in the structure's order.", "Our list of phases has no other structure of this formula, so none was compared."], "values": {"formation_energy_eV_per_atom": -0.484, "energy_above_hull_meV_per_atom": 39, "cohesive_energy_eV_per_atom": 4.5, "band_gap_eV": 0.0, "states_at_fermi_level_per_eV_per_atom": 0.73, "unenhanced_sommerfeld_coefficient_mJ_per_K2_per_mol_of_atoms": 1.71, "density_g_per_cm3": 6.51, "volume_Å3_per_atom": 29.06, "magnetic_order": "none", "dimensions_of_bonding": 3, "is_polar": false, "nearest_neighbours_Å": {"La–C": 2.5, "In–In": 3.56}, "neighbours": {"La1": "2 C at 2.62 Å (179° apart), 8 La (2 at 3.61, 2 at 3.63 and 4 at 3.70 Å) and 4 In (2 at 3.61 and 2 at 3.63 Å)", "La2": "1 C at 2.50 Å, 6 In (2 at 3.56 and 4 at 3.70 Å) and 6 La (2 at 3.56, 2 at 3.61 and 2 at 3.63 Å)", "In": "2 In at 3.56 Å and 10 La at 3.56 to 3.70 Å [cuboctahedron]", "C": "6 La (2 at 2.50 and 4 at 2.62 Å) [CLa₆ octahedron]"}, "lowest_mixture_of_other_formulas": [{"formula": "La9In3C2", "space_group": "P-3m1", "share_of_atoms": 0.588, "formation_energy_eV_per_atom": -0.479, "structure_is_from": "Alexandria"}, {"formula": "LaIn", "space_group": "I4/mmm", "share_of_atoms": 0.319, "formation_energy_eV_per_atom": -0.66, "structure_is_from": "our own calculations"}, {"formula": "La4C7", "space_group": "P2_1/c", "share_of_atoms": 0.092, "formation_energy_eV_per_atom": -0.325, "structure_is_by_analogy": true}], "energy_above_that_mixture_meV_per_atom": 39}, "structure": {"origin_choice": 2, "cell": {"a": 5.234, "c": 29.712}, "sites": [["La", "8e", 0, 0.25, 0.1245], ["La", "8e", 0, 0.25, 0.7907], ["In", "8e", 0, 0.25, 0.2907], ["C", "4a", 0, 0.75, 0.125]], "relaxed_in": "r²SCAN", "before_relaxation": {"source": "a calculated one, made by putting other elements into a structure from the Materials Project or the Crystallography Open Database and relaxing it with the learned potential PET-OMat", "space_group": "I4_1/amd", "origin_choice": 2, "cell": {"a": 5.218, "c": 29.854}, "sites": [["La", "8e", 0, 0.25, 0.1239], ["La", "8e", 0, 0.25, 0.7906], ["In", "8e", 0, 0.25, 0.2906], ["C", "4a", 0, 0.75, 0.125]]}}, "notes_on_the_results": {"notes": ["The formation energy is relative to double hcp La, tetragonal In and graphite.", "No lower state came from starting with parallel or opposed spins."]}, "run_times": {"relaxation_and_ground_state": ["The learned potential PET-MAD, first guess at the structure, which DFT may not use (14 atoms): 14 s on 4 vCPUs (AMD EPYC).", "r²SCAN single point, 11 runs (14 atoms): from 17 s (100 k-points, light settings) to 72 s (100 k-points, spin-polarised, light settings) on 4 vCPUs (AMD EPYC), summing to 8.2 min.", "r²SCAN single point, 2 runs (14 atoms, 100 k-points, spin-polarised, light settings): 15 to 17 s each on 16 vCPUs (AMD EPYC).", "r²SCAN relaxation (14 atoms, 100 k-points, 6 steps): 18 s on 16 vCPUs (AMD EPYC).", "r²SCAN single point with band energies (14 atoms, 128 k-points, bands at 91 k-points): 21 s on 16 vCPUs (AMD EPYC).", "Together these used 52 vCPU-minutes."]}}